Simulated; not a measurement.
{"formula": "Mg(BF4)F", "space_group": "C2/c", "property": "effective masses", "method": {"name": "r²SCAN without spin–orbit coupling or phonons, as the bare bands' conductivity masses, averaged over each edge's carriers at 300 K", "program": "The DFT code and BoltzTraP2 26.3.1", "known_error": "We have no test on bands as narrow as its holes', whose masses depend strongly on the functional, and whose real carriers often hop as small polarons, while in our tests the electrons' masses of 12 semiconductors were 8% off HSE06's."}, "notes": ["A carrier's mass is the harmonic mean over directions.", "The distance to the next band is the least at one k-point, among the states within 0.1 eV of the edge.", "A density-of-states mass gives the effective density of states at 300 K, and can lie under the conductivity mass where a band isn't parabolic.", "Values are capped at 50 mₑ. A heavier mass is only rough, and the interpolation's noise can make it far too light.", "Coordinates of k are in the reciprocal axes of the conventional cell.", "The remaining notes are on the crystal's structure and ground state.", "The gap of a halide in r²SCAN is typically 25 to 35% too narrow, by our tests."], "structure": {"cell": {"a": 7.327, "b": 7.101, "c": 7.19, "beta": 119.55}, "sites": [["Mg", "4a", 0, 0, 0], ["B", "4e", 0, 0.3886, 0.25], ["F", "4e", 0, 0.9233, 0.25], ["F", "8f", -0.0049, 0.2749, 0.0875], ["F", "8f", 0.1786, 0.5019, 0.3365]], "relaxed_in": "r²SCAN", "starting_structure": "a calculated one from the Alexandria database"}, "values": {"electron_mass_mₑ": 0.62, "electron_masses_by_direction_mₑ": {"at 7° from the normal to the bc plane": 0.6, "along b": 0.62, "at 7° from c": 0.63}, "electron_density_of_states_mass_mₑ": 0.61, "effective_density_of_conduction_states_at_300_K_per_cm3": 1.2e+19, "conduction_bottom_at": "Γ", "distance_to_the_next_conduction_band_eV": 3.34, "hole_mass_mₑ": 41, "hole_masses_by_direction_mₑ": {"at 3° from the normal to the bc plane": 24, "at 3° from c": 40, "along b": "over 50"}, "hole_density_of_states_mass_mₑ": 32, "effective_density_of_valence_states_at_300_K_per_cm3": 4.5e+21, "valence_top_at": "near k = (0.32, 0, 0.23)", "distance_to_the_next_valence_band_eV": 0.0}, "ground_state": {"method": "r²SCAN", "program": "dft", "energy_above_hull_meV_per_atom": 16, "magnetic_order": "none"}, "notes_on_the_results": {"notes": ["Holes, whose edge lies at a point near k = (0.32, 0, 0.23): 24.2 mₑ at 3° from the normal to the bc plane, 40.0 at 3° from c and 160 along b, with a harmonic mean of 41.2. Their density-of-states mass, with all bands and valleys, is 32.0 mₑ. At the edge's own wavevector, the next band lies 0.10 eV lower. Among the states within 0.1 eV of the edge, that vertical distance falls to zero."]}, "run_times": {"this_property": ["r²SCAN single point with band energies, 5 runs (14 atoms, 64 k-points): from 6 s (bands at 106 k-points) to 12 s (bands at 320 k-points) on 16 vCPUs (AMD EPYC), summing to 48 s.", "r²SCAN single point with band energies (14 atoms, 64 k-points, bands at 1 k-point): 6 s on 4 vCPUs (AMD EPYC).", "BoltzTraP2, band interpolation and Boltzmann transport (14 atoms, 5 bands, 371 irreducible k-points): 6 s on 4 vCPUs (AMD EPYC).", "Together these used 14 vCPU-minutes."]}}